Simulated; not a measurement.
{"formula": "BaPd2Al", "space_group": "P6_3/mmc", "property": "electric field gradients and quadrupole couplings", "method": {"name": "r²SCAN", "program": "our DFT code", "known_error": "In our tests on 74 crystals, 83 quadrupole couplings of various elements lay typically 10% from the measured ones, and within 25% four times in five, though small ones can be far off."}, "notes": ["The gradients are for atoms at rest. Vzz is the tensor's principal value of largest size. A coupling is the size of eQVzz/h, for the isotope's tabulated quadrupole moment Q (Stone, IAEA, INDC(NDS)-0833, 2021).", "The gradient at Pd is what is left of large parts that cancel. In our repeats of gradients over 0.3 × 10²¹ V/m² that passed our other checks, our DFT code's and VASP's sizes differed by over a quarter at 3 of 36 sites of Pd and 12 of 55 of Pt."], "caution": "Some of these results are doubtful; see the notes after them.", "structure": {"cell": {"a": 4.398, "c": 11.388}, "sites": [["Ba", "2c", "1/3", "2/3", 0.25], ["Pd", "4f", "1/3", "2/3", 0.5458], ["Al", "2a", 0, 0, 0]], "relaxed_in": "r²SCAN", "starting_structure": "a calculated one from the Alexandria database"}, "values": {"sites": {"Ba": {"Vzz_1e21_V_per_m2": -16.8, "asymmetry": 0.0, "isotope": "137Ba", "quadrupole_coupling_size_MHz": 95.9, "highest_NQR_line_MHz": 47.9}, "Pd": {"Vzz_1e21_V_per_m2": 7.61, "asymmetry": 0.0, "isotope": "105Pd", "quadrupole_coupling_size_MHz": 121, "highest_NQR_line_MHz": 36.4}, "Al": {"Vzz_1e21_V_per_m2": 3.24, "asymmetry": 0.0, "Vzz_axis": "along c", "isotope": "27Al", "quadrupole_coupling_size_MHz": 11.5, "highest_NQR_line_MHz": 3.44}}}, "ground_state": {"method": "r²SCAN", "program": "our DFT code", "energy_above_hull_meV_per_atom": 26, "magnetic_order": "none"}, "notes_on_the_results": {"notes": ["By Löwdin's projections, Al's p orbital along the axis of Vzz holds 0.65 electrons, and the two across it 0.76 each on average. These counts move charge from anions to cations, so they compare only between sites with like neighbours, and to about 0.03 electron. In our tests an imbalance of under 0.2 electron followed the gradient poorly.", "At Ba and Pd, a coarser mesh of k-points may change the gradient by up to a quarter, or by 0.04 × 10²¹ V/m² where it is small.", "The remaining notes are on the crystal's structure and ground state.", "The crystal lies 26 meV per atom above another structure of this formula, one from OQMD in space group Pmmn."]}, "run_times": {"this_property": ["Our DFT code, r²SCAN single point with electric field gradients (8 atoms, 2,888 k-points): 13 s on 16 vCPUs (Intel Xeon).", "Our DFT code, r²SCAN single point with electric field gradients (8 atoms, 1,350 k-points): 29 s on 4 vCPUs (Intel Xeon).", "Our DFT code, r²SCAN single point (8 atoms, 605 k-points): 21 s on 4 vCPUs (Intel Xeon).", "Together these used 6.8 vCPU-minutes."]}}